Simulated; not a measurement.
{"formula": "Li2CeSnCl8", "space_group": "P-1", "property": "Mössbauer parameters", "of": {"nucleus": "119Sn"}, "method": {"name": "r²SCAN+rVV10", "program": "dft", "known_error": "In our tests its isomer shifts missed 27 measured ones by 0.12 mm/s on average, and its splittings were typically a quarter off, and too large for tin(II)."}, "notes": ["The parameters are for atoms at rest. Velocities are for the γ ray of 23.87 keV. The splitting has the sign of eQVzz, for the excited level's tabulated quadrupole moment Q of −132 mb (Stone, IAEA, INDC(NDS)-0833, 2021).", "The isomer shift is against CaSnO₃ or SnO₂, from the density at the nucleus by a straight line that is fitted to the measured shifts of 27 sites. How well it ranks similar crystals hasn't been tested.", "Spin–orbit coupling is left out, which can move the gradients at and beside Ce and Sn. In our tests it moved some heavy elements' by next to nothing, and Bi's in Bi₂Se₃ by over half.", "Where the asymmetry is near 1, the signs and Vzz's axis say little."], "caution": "The crystal's structure or ground state is in some doubt; see the notes after the results.", "structure": {"cell": {"a": 6.295, "b": 6.461, "c": 8.416, "alpha": 107.67, "beta": 90.14, "gamma": 101.54}, "sites": [["Li", "2i", 0.4539, 0.6454, 0.6739], ["Ce", "1a", 0, 0, 0], ["Sn", "1b", 0, 0, 0.5], ["Cl", "2i", 0.1134, 0.7684, 0.1829], ["Cl", "2i", 0.0996, 0.7425, 0.702], ["Cl", "2i", 0.3869, 0.2511, 0.0518], ["Cl", "2i", 0.4108, 0.2608, 0.5594]], "relaxed_in": "r²SCAN+rVV10", "starting_structure": "a calculated one from the Alexandria database"}, "values": {"sites": {"Sn": {"isomer_shift_mm_per_s": 4.15, "quadrupole_splitting_mm_per_s": 0.74, "Vzz_1e21_V_per_m2": -8.07, "asymmetry": 0.81, "Vzz_axis": "towards a neighbouring Cl"}}}, "ground_state": {"method": "r²SCAN+rVV10", "program": "dft", "energy_above_hull_meV_per_atom": 128, "magnetic_order": "none"}, "notes_on_the_results": {"notes": ["By Löwdin's projections, Sn's valence shell holds 1.90 s and 1.31 p electrons, of which the p orbital along the axis of Vzz holds 0.48 electrons, and the two across it 0.41 each on average. These counts move charge from anions to cations, so they compare only between sites with like neighbours, and to about 0.03 electron. In our tests an imbalance of under 0.2 electron followed the gradient poorly. In a few test crystals an s electron was worth about +3.6 mm/s of shift, and a p electron −0.4.", "The remaining notes are on the crystal's structure and ground state.", "In r²SCAN+rVV10, a gap as narrow as this crystal's is often half the real one, or less."]}, "run_times": {"this_property": ["r²SCAN+rVV10 single point with electric field gradients (12 atoms, 140 k-points): 49 s on 16 vCPUs (Intel Xeon).", "r²SCAN+rVV10 single point (12 atoms, 140 k-points): 52 s on 16 vCPUs (Intel Xeon).", "Together these used 27 vCPU-minutes."]}}